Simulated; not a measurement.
{"formula": "Sc2Co3Sn", "space_group": "P6_3/mmc", "property": "relaxed structure and formation energy", "method": {"name": "r²SCAN", "program": "dft", "known_error": "On magnetic metals in our tests, it missed measured formation enthalpies by 0.08 eV per atom and volumes by 2% on average. Its competing phases and elements may have used any of our builds. Put on one zero, their energies agreed within 0.13 meV per atom in nine of ten, but about one magnetic run in fifty ended in another state."}, "notes": ["A learned potential took the relaxation's first steps, and DFT finished it. No distortion of lower symmetry was looked for, except any that an order of spins or orbitals brings, so the crystal may be unstable against one.", "The values with spin–orbit coupling rest on a further run, with no atom moved and the spins started along c. All the others leave it out.", "The hull is built from a list of measured and predicted phases of these elements, in the same method. Most of those were relaxed by a learned potential and then loosely by DFT, which in a few left the potential's cell as it was.", "In our tests the cohesive energies of 22 transition metals missed by 0.4 eV per atom on average, and a compound carries its elements' errors in proportion.", "The states at the Fermi level are averaged over about 0.1 eV.", "The formation energy is relative to hcp Sc (ferromagnetic in r²SCAN, unlike the real metal; the moments lower that metal by about 40 meV per Sc atom), ferromagnetic fcc Co (lower in r²SCAN than its usual form) and grey Sn.", "Our list of phases has no other structure of this formula, so none was compared.", "r²SCAN puts the magnetic metals Cr, Fe and Co too low in energy beside many of their compounds, so one that has been made can seem unstable, most of all where that element is among its competing phases. In our tests, the formation energies of CoSb, Co₂P, Zr₂Co, HfCo₂, FeGe, FeSi and Cr₃Si lay about 0.1 to 0.2 eV per atom above measured ones, but those of Pt's alloys with Cr or Fe (CrPt₃, FePt, FePt₃ and Fe₃Pt) lay about as far below. r²SCAN puts grey tin, the reference for Sn, about 0.1 eV per atom too far below white tin, the metal (against the real difference in Mehl et al., arXiv:2010.07168). So a metal's formation energy can be about 0.1 eV too high for each Sn atom, as our fit to measured intermetallics also finds, with a wide scatter. That changes its energy above the hull only where elemental Sn is a competing phase.", "r²SCAN can give a metal moments that are too large, or that the real one lacks, and can choose the wrong order."], "values": {"formation_energy_eV_per_atom": -0.34, "energy_above_hull_meV_per_atom": 41, "cohesive_energy_eV_per_atom": 4.59, "band_gap_eV": 0.0, "states_at_fermi_level_per_eV_per_atom": 0.54, "unenhanced_sommerfeld_coefficient_mJ_per_K2_per_mol_of_atoms": 1.27, "density_g_per_cm3": 6.72, "volume_Å3_per_atom": 15.87, "magnetic_order": "ferromagnetic", "kind_of_order_is_decided_in_this_method": true, "net_moment_μB_per_formula_unit": 3.61, "formation_energy_with_spin_orbit_eV_per_atom": -0.34, "band_gap_with_spin_orbit_eV": 0.0, "states_at_fermi_level_with_spin_orbit_per_eV_per_atom": 0.53, "dimensions_of_bonding": 3, "is_polar": false, "nearest_neighbours_Å": {"Co–Co": 2.35, "Co–Sn": 2.65, "Sc–Co": 2.95}, "neighbours": {"Sc": "9 Co (6 at 2.95 and 3 at 3.07 Å), 4 Sc (1 at 2.99 and 3 at 3.20 Å) and 3 Sn at 3.01 Å", "Co": "4 Co (2 at 2.35 and 2 at 2.74 Å, the nearest two 60° apart), 2 Sn at 2.65 Å and 6 Sc (4 at 2.95 and 2 at 3.07 Å) [icosahedron]", "Sn": "6 Co at 2.65 Å and 6 Sc at 3.01 Å [icosahedron]"}, "lowest_mixture_of_other_formulas": [{"formula": "Sc5Sn3", "space_group": "P6_3/mcm", "share_of_atoms": 0.444, "formation_energy_eV_per_atom": -0.753, "structure_is_from": "the Materials Project"}, {"formula": "Co", "share_of_atoms": 0.389}, {"formula": "ScCo2", "space_group": "Fd-3m", "share_of_atoms": 0.167, "formation_energy_eV_per_atom": -0.275, "structure_is_from": "the Materials Project"}], "energy_above_that_mixture_meV_per_atom": 41}, "structure": {"cell": {"a": 5.09, "c": 8.49}, "sites": [["Sc", "4f", "1/3", "2/3", 0.0741], ["Co", "6h", 0.8207, 0.6414, 0.25], ["Sn", "2a", 0, 0, 0]], "relaxed_in": "r²SCAN", "before_relaxation": {"source": "a guess, made by putting other elements into another crystal's structure, and relaxing or resizing it with learned potentials", "space_group": "P6_3/mmc", "cell": {"a": 5.132, "c": 8.389}, "sites": [["Sc", "4f", "1/3", "2/3", 0.0678], ["Co", "6h", 0.8185, 0.637, 0.25], ["Sn", "2a", 0, 0, 0]]}}, "notes_on_the_results": {"notes": ["The relaxed crystal is itself among the listed phases, one built by analogy with a form of Sc₂Co₃Si."]}, "run_times": {"relaxation_and_ground_state": ["The learned potential PET-OMat, first guess at the structure, which DFT may not use (12 atoms): 7 s on 4 vCPUs (Intel Xeon).", "r²SCAN single point, 6 runs (12 atoms): from 9 s (245 k-points, light settings) to 24 s (245 k-points, spin-polarised, light settings) on 4 vCPUs (Intel Xeon), summing to 97 s.", "r²SCAN single point, 10 runs (spin-polarised): from 10 s (24 atoms, 147 k-points, light settings) to 65 s (12 atoms, 500 k-points) on 16 vCPUs (AMD EPYC), summing to 3.4 min.", "r²SCAN relaxation, 5 runs (spin-polarised): from 9 s (12 atoms, 320 k-points, 4 steps) to 76 s (12 atoms, 500 k-points, 6 steps) on 16 vCPUs, summing to 3.5 min.", "r²SCAN single point (12 atoms, 245 k-points, spin-polarised, light settings): 47 s on 4 vCPUs (Intel Xeon).", "r²SCAN single point with band energies (12 atoms, 600 k-points, bands at 125 k-points, spin-polarised): 40 s on 16 vCPUs (AMD EPYC).", "r²SCAN single point with density of states (12 atoms, 144 k-points, 1,152-point k-mesh for the density of states, spin-polarised): 13 s on 16 vCPUs (Intel Xeon).", "r²SCAN+SOC single point with density of states (12 atoms, 144 k-points, 1,152-point k-mesh for the density of states): 44 s on 16 vCPUs (AMD EPYC).", "Together these used 2.4 vCPU-hours."]}}